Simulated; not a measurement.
{"material": "amorphous Hf₀.₇Mg₀.₃O₁.₄₆N₀.₁₆ on GaN", "family": "amorphous insulators on GaN and silicon carbide", "design": {"channel": "GaN", "host": "Hf", "guest": "Mg", "share": 0.3, "nitrogen": 0.1}, "what": "one cell of amorphous Hf₀.₇Mg₀.₃O₁.₄₆N₀.₁₆", "formula": "Hf28Mg12N6O59", "method": "Quenched from the melt with the learned potential PET-MAD, which also gave the vibrations, and relaxed with its cell in r²SCAN (our DFT code). The gap with vibrations is from one snapshot, so its difference from the gap at rest is noisy. A gap is at Γ. It passes over one filled level for every 20 anions, and up to as many empty ones that are spread over fewer than ten atoms. The optical permittivity is from r²SCAN in VASP.", "check_against_measurements": {"summary": "Barriers for holes were compared with 18 photoemission values from three groups, mostly of simple oxides on GaN. A change of insulator within one group's values was 0.63 eV off, against 1.03 eV for predicting no change, but among the metal oxides alone it was hardly better than predicting no change. Barriers for electrons failed the same check (1.6 eV off, no better than no change), and oxynitrides, the interface's own dipole and the other properties are unchecked.", "properties": {"barrier for holes": {"bar": "missed, with an error in a change of 0.63 eV, where 0.5 was allowed and predicting no change gives 1.03", "least_change_taken_as_resolved": "0.65 eV"}}, "failed": {"barrier for electrons": "an error in a change of 1.63 eV, against a bar of 0.50 and 1.60 for predicting no change"}}, "known_limit": "Against 12 measured cases on GaN and SiC, ten of this method's conduction edges were within about 0.8 eV, as often high as low. MgO's was about 3 eV too low, and that of an oxide of Al and Ti 1.5 eV too high. So a change in the barrier for electrons between insulators was no better than predicting none.", "caveats": ["By our own rule, a cell is partly crystallised if its cations' strongest Bragg peak is over half a perfect crystal's. Glassy ones have 0.15 to 0.4 of it, and some lie between.", "The hybrid's gaps of these glasses can miss those of real films by about 2 eV either way. Silica's is 9.9 eV against a measured 8.9 (Afanas'ev and Stesmans, 2000), and MgO's barriers on GaN are 2.3 eV for holes and 0.1 for electrons, against a measured 1.2 and 2.8 (Supardan and colleagues, 2019)."], "quench_ps": 13.8, "partly_crystallised": false, "density_g_cm3": 8.258, "optical_permittivity_zz": 4.305, "gap_ev": {"r2scan": 3.664, "hse06": 4.532, "dielectric_dependent_pbe0": 5.126, "dielectric_dependent_pbe0_with_vibrations": 4.773}, "cations": {"Hf": {"anions_around": 6.464, "median_bond_angstrom": 2.125}, "Mg": {"anions_around": 5.0, "median_bond_angstrom": 2.039}}, "largest_force_left_ev_angstrom": 0.025, "structure_from_learned_potential": {"lattice_angstrom": [[10.889, 0.0, 0.0], [0.0, 10.889, 0.0], [0.0, 0.0, 10.889]], "sites_fractional": [["O", 0.3262, 0.73, 0.654], ["Hf", 0.8724, 0.3119, 0.2243], ["Hf", 0.0256, 0.271, 0.9754], ["Mg", 0.655, 0.2493, 0.4544], ["Hf", 0.2769, 0.5689, 0.5623], ["O", 0.3061, 0.7907, 0.166], ["N", 0.9715, 0.4211, 0.5495], ["Hf", 0.5325, 0.9644, 0.4877], ["O", 0.7171, 0.0816, 0.0209], ["O", 0.4362, 0.5212, 0.663], ["Hf", 0.7211, 0.7364, 0.1534], ["O", 0.4033, 0.4899, 0.2107], ["O", 0.2002, 0.5362, 0.7547], ["Hf", 0.1509, 0.898, 0.2374], ["O", 0.6857, 0.2519, 0.1678], ["O", 0.0602, 0.8969, 0.0725], ["O", 0.8807, 0.7069, 0.2391], ["O", 0.587, 0.7816, 0.5975], ["O", 0.2055, 0.52, 0.3942], ["Hf", 0.2103, 0.6068, 0.924], ["O", 0.8818, 0.9663, 0.5121], ["O", 0.3742, 0.9422, 0.5822], ["Hf", 0.5788, 0.667, 0.431], ["O", 0.7615, 0.0892, 0.7629], ["O", 0.45, 0.2138, 0.1424], ["O", 0.9667, 0.9959, 0.8872], ["O", 0.1203, 0.6727, 0.5659], ["Mg", 0.2872, 0.38, 0.1041], ["O", 0.7878, 0.8532, 0.7598], ["O", 0.5652, 0.4219, 0.0511], ["O", 0.4569, 0.0367, 0.3393], ["Hf", 0.6128, 0.2613, 0.9781], ["Mg", 0.5844, 0.5785, 0.9709], ["Mg", 0.3245, 0.1126, 0.0579], ["O", 0.3837, 0.6801, 0.9088], ["O", 0.7525, 0.3387, 0.8981], ["O", 0.6326, 0.592, 0.2715], ["O", 0.5415, 0.0924, 0.6165], ["Mg", 0.0345, 0.5424, 0.6764], ["O", 0.2444, 0.0547, 0.2139], ["Hf", 0.3353, 0.1866, 0.3228], ["Mg", 0.8353, 0.5061, 0.4449], ["O", 0.543, 0.1126, 0.8666], ["O", 0.9311, 0.1698, 0.1005], ["N", 0.6417, 0.6095, 0.7911], ["O", 0.9714, 0.4643, 0.3063], ["Hf", 0.3973, 0.034, 0.7527], ["Hf", 0.9021, 0.3021, 0.6652], ["O", 0.9662, 0.9799, 0.2734], ["Mg", 0.0141, 0.7362, 0.4315], ["Hf", 0.6037, 0.0756, 0.2082], ["Hf", 0.8956, 0.9886, 0.0918], ["O", 0.2363, 0.3791, 0.5861], ["O", 0.6293, 0.8318, 0.373], ["Hf", 0.9598, 0.7865, 0.8746], ["Mg", 0.1492, 0.96, 0.8957], ["O", 0.7394, 0.3783, 0.3461], ["Hf", 0.0025, 0.5864, 0.167], ["O", 0.9783, 0.2282, 0.35], ["O", 0.6795, 0.0794, 0.3882], ["Hf", 0.4849, 0.7066, 0.7457], ["Mg", 0.7906, 0.9289, 0.3667], ["O", 0.196, 0.2354, 0.0087], ["N", 0.9486, 0.4108, 0.0748], ["O", 0.1122, 0.7074, 0.2755], ["Hf", 0.1094, 0.3613, 0.4226], ["Hf", 0.7598, 0.695, 0.6609], ["O", 0.6718, 0.5532, 0.5406], ["N", 0.0021, 0.1497, 0.62], ["Hf", 0.4149, 0.8387, 0.0219], ["O", 0.5037, 0.9744, 0.0957], ["O", 0.3966, 0.654, 0.4219], ["Hf", 0.5692, 0.4055, 0.2369], ["Hf", 0.0264, 0.0659, 0.4373], ["Mg", 0.6113, 0.4552, 0.6836], ["Hf", 0.1928, 0.8535, 0.6098], ["Hf", 0.2898, 0.6207, 0.2617], ["Hf", 0.6795, 0.9694, 0.8802], ["O", 0.7164, 0.3101, 0.6163], ["O", 0.5601, 0.7342, 0.062], ["O", 0.2066, 0.0054, 0.7245], ["O", 0.3158, 0.4421, 0.9355], ["Hf", 0.9097, 0.0013, 0.6928], ["O", 0.5153, 0.8778, 0.8305], ["O", 0.9025, 0.629, 0.7725], ["Hf", 0.3471, 0.3858, 0.768], ["O", 0.3264, 0.2047, 0.7472], ["N", 0.1368, 0.9066, 0.4369], ["O", 0.0043, 0.6292, 0.9779], ["O", 0.1879, 0.5506, 0.1111], ["Hf", 0.8606, 0.4923, 0.9178], ["O", 0.4943, 0.2946, 0.3719], ["O", 0.7415, 0.9328, 0.1953], ["O", 0.1968, 0.1739, 0.4557], ["O", 0.5276, 0.3414, 0.8036], ["Mg", 0.1873, 0.182, 0.6385], ["O", 0.3206, 0.9844, 0.9336], ["O", 0.0188, 0.8501, 0.6999], ["Mg", 0.6253, 0.2016, 0.7234], ["O", 0.8582, 0.6856, 0.5039], ["O", 0.2226, 0.3168, 0.2654], ["O", 0.1512, 0.7783, 0.8774], ["O", 0.8082, 0.8405, 0.9948], ["O", 0.7614, 0.593, 0.0414], ["N", 0.9851, 0.3726, 0.8197]]}, "structure_after_r2scan": {"lattice_angstrom": [[10.813, 0.181, 0.401], [0.181, 10.974, 0.283], [0.401, 0.283, 10.73]], "sites_fractional": [["O", 0.3385, 0.6912, 0.6533], ["Hf", 0.8724, 0.3116, 0.2288], ["Hf", 0.0443, 0.2984, 0.9765], ["Mg", 0.6343, 0.2483, 0.459], ["Hf", 0.2791, 0.5416, 0.5604], ["O", 0.3196, 0.7916, 0.1818], ["N", 0.9421, 0.4223, 0.5577], ["Hf", 0.5427, 0.9669, 0.4866], ["O", 0.7297, 0.0994, 0.0146], ["O", 0.4217, 0.4522, 0.6419], ["Hf", 0.7055, 0.7607, 0.1511], ["O", 0.4162, 0.4983, 0.1891], ["O", 0.1967, 0.5105, 0.7852], ["Hf", 0.1604, 0.8991, 0.2413], ["O", 0.6955, 0.2495, 0.1762], ["O", 0.0809, 0.9032, 0.07], ["O", 0.8631, 0.7304, 0.2442], ["O", 0.6059, 0.7957, 0.5842], ["O", 0.1935, 0.5155, 0.3948], ["Hf", 0.2144, 0.6217, 0.922], ["O", 0.8763, 0.9731, 0.5051], ["O", 0.3938, 0.9084, 0.6167], ["Hf", 0.5695, 0.6685, 0.4301], ["O", 0.7515, 0.0907, 0.7582], ["O", 0.4693, 0.2075, 0.1187], ["O", 0.9644, 0.98, 0.8779], ["O", 0.1256, 0.6531, 0.5904], ["Mg", 0.2967, 0.4002, 0.1017], ["O", 0.778, 0.8464, 0.7666], ["O", 0.6334, 0.4365, 0.0425], ["O", 0.4576, 0.0303, 0.3365], ["Hf", 0.619, 0.2562, 0.979], ["Mg", 0.5208, 0.5667, 0.9677], ["Mg", 0.329, 0.1331, 0.04], ["O", 0.3735, 0.7198, 0.912], ["O", 0.7477, 0.337, 0.8537], ["O", 0.633, 0.5908, 0.2775], ["O", 0.5248, 0.0982, 0.6126], ["Mg", 0.038, 0.5041, 0.6933], ["O", 0.254, 0.0607, 0.2041], ["Hf", 0.3318, 0.1853, 0.3158], ["Mg", 0.8233, 0.5077, 0.4414], ["O", 0.5346, 0.1111, 0.8808], ["O", 0.9536, 0.1743, 0.0883], ["N", 0.6124, 0.6143, 0.7853], ["O", 0.9604, 0.469, 0.3034], ["Hf", 0.3916, 0.034, 0.7575], ["Hf", 0.8735, 0.2952, 0.6816], ["O", 0.9868, 0.985, 0.2713], ["Mg", 0.0366, 0.724, 0.4536], ["Hf", 0.6198, 0.074, 0.2133], ["Hf", 0.9133, 0.9959, 0.085], ["O", 0.1876, 0.3753, 0.5907], ["O", 0.6211, 0.8266, 0.3466], ["Hf", 0.9489, 0.7802, 0.8625], ["Mg", 0.1494, 0.9484, 0.8973], ["O", 0.7326, 0.3793, 0.3494], ["Hf", 0.9767, 0.6029, 0.1607], ["O", 0.981, 0.2287, 0.3485], ["O", 0.6697, 0.0819, 0.3956], ["Hf", 0.4819, 0.7426, 0.7405], ["Mg", 0.827, 0.8688, 0.3678], ["O", 0.2328, 0.2836, 0.9776], ["N", 0.9386, 0.42, 0.0735], ["O", 0.1023, 0.7127, 0.2729], ["Hf", 0.0884, 0.3633, 0.4307], ["Hf", 0.7588, 0.6935, 0.6618], ["O", 0.6706, 0.5634, 0.5432], ["N", 0.9903, 0.1522, 0.6176], ["Hf", 0.4295, 0.8436, 0.0314], ["O", 0.5679, 0.9403, 0.087], ["O", 0.3916, 0.6329, 0.4133], ["Hf", 0.5809, 0.4152, 0.2342], ["Hf", 0.0302, 0.063, 0.4354], ["Mg", 0.5969, 0.454, 0.6876], ["Hf", 0.1976, 0.835, 0.6282], ["Hf", 0.281, 0.6154, 0.2572], ["Hf", 0.6776, 0.9716, 0.8966], ["O", 0.6944, 0.3086, 0.6122], ["O", 0.5577, 0.7105, 0.0594], ["O", 0.2052, 0.0037, 0.7213], ["O", 0.3622, 0.4876, 0.9437], ["Hf", 0.9007, 1.0, 0.6857], ["O", 0.5221, 0.8908, 0.8364], ["O", 0.8878, 0.6153, 0.7839], ["Hf", 0.3396, 0.3734, 0.8013], ["O", 0.3168, 0.2029, 0.7484], ["N", 0.1473, 0.8984, 0.4463], ["O", 0.0272, 0.6505, 0.9768], ["O", 0.1845, 0.5544, 0.1117], ["Hf", 0.8241, 0.4843, 0.9309], ["O", 0.4864, 0.2933, 0.3564], ["O", 0.7673, 0.9538, 0.2091], ["O", 0.1982, 0.1713, 0.4565], ["O", 0.5186, 0.3345, 0.8309], ["Mg", 0.1756, 0.185, 0.6434], ["O", 0.3176, 0.9868, 0.9453], ["O", 0.0045, 0.8418, 0.6812], ["Mg", 0.6045, 0.1974, 0.7249], ["O", 0.8588, 0.7069, 0.4947], ["O", 0.225, 0.3187, 0.2545], ["O", 0.1528, 0.7824, 0.8325], ["O", 0.807, 0.8545, 0.0011], ["O", 0.8015, 0.6194, 0.0584], ["N", 0.9766, 0.3641, 0.8228]]}, "run_times": ["r²SCAN and HSE06 on the channel's crystal in our DFT code (4 atoms): 11 s on 16 vCPUs (Intel Xeon).", "melt, quench and vibrations of the glass with PET-MAD, 6 runs (105 atoms): 1,005 to 2,029 s each on 4 vCPUs (AMD EPYC, Intel Xeon).", "r²SCAN relaxation of the glass in our DFT code, 6 runs (105 atoms): 197 to 789 s each on 16 vCPUs (Intel Xeon).", "levels of the glass in our DFT code, once with HSE06 and twice with dielectric-dependent PBE0, 6 runs (105 atoms): 624 to 1,485 s each on 16 vCPUs (Intel Xeon).", "melt and quench of the insulator on the channel with PET-MAD, 10 runs (289 atoms): 1,126 to 2,081 s each on 16 vCPUs (AMD EPYC).", "r²SCAN relaxation of the stack in our DFT code, 10 runs (379 atoms): 362 to 1,571 s each on 16 vCPUs (Intel Xeon)."]}